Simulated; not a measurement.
{"formula": "BeSO4", "space_group": "I-4", "property": "the cohesive energy", "method": {"name": "diffusion Monte Carlo on cohesion, starting from the crystal as relaxed in r²SCAN", "program": "QMCPACK 4.4.0; Quantum ESPRESSO 7.5", "as_run": ["QMCPACK calculated the energy by diffusion Monte Carlo, with the nodes of LDA's orbitals, for the structure that r²SCAN relaxed, and moved no atom."], "by_quantity": ["cohesive energy: diffusion Monte Carlo"], "in_general": "Fixed-node diffusion Monte Carlo on LDA's orbitals with ccECP pseudopotentials, extrapolated from two supercells and two time steps, without vibrations or spin–orbit coupling. In our tests this set-up missed twelve simple crystals' measurements without zero-point energy (Goldzak et al., 2022) by 0.05 eV per atom on average and 0.12 at most. r²SCAN's average was 0.06. This set-up missed some compounds of Ti or later groups' metals by up to 0.8. Quantum ESPRESSO gives the crystal's orbitals and size corrections, and QMCPACK its energy. The free atoms are QMCPACK's on PySCF's orbitals, or PySCF's alone for H, Li, Be, Na and Mg. Our own scripts extrapolate the energies.", "caveats": ["The error is that of the walks' statistics and of the extrapolation from two supercells to an endless crystal, with an allowance for the fixed nodes and the pseudopotentials. That allowance, 0.06 eV per atom, mostly cancels between two forms of one formula. But a run scatters by about 0.02, or about its statistical error where that is larger, and such scatter doesn't cancel."]}, "notes": ["QMCPACK calculated the energy by diffusion Monte Carlo, with the nodes of LDA's orbitals, for the structure that r²SCAN relaxed, and moved no atom.", "The error is that of the walks' statistics and of the extrapolation from two supercells to an endless crystal, with an allowance for the fixed nodes and the pseudopotentials. That allowance, 0.06 eV per atom, mostly cancels between two forms of one formula. But a run scatters by about 0.02, or about its statistical error where that is larger, and such scatter doesn't cancel. The statistical error is a chosen aim, which longer walks would lower."], "values": {"cohesive_energy_by_diffusion_Monte_Carlo_in_eV_per_atom": 4.89, "correction_by_diffusion_Monte_Carlo_to_the_cohesive_energy_in_eV_per_atom": -0.11}, "structure": {"cell": {"a": 4.494, "c": 6.913}, "sites": [["Be", "2a", 0, 0, 0], ["S", "2c", 0, 0.5, 0.25], ["O", "8g", 0.1371, 0.2665, 0.13]], "relaxed_in": "r²SCAN", "starting_structure": "a measured one from the Crystallography Open Database"}, "notes_on_the_results": {"notes": ["Cohesive energy by diffusion Monte Carlo: 4.89 ± 0.08 eV per atom, from free atoms with the same pseudopotentials, without zero-point motion.", "r²SCAN itself gives 5.00 eV per atom, so the correction by diffusion Monte Carlo is −0.11 ± 0.08.", "The walks were in supercells of 12 and 48 atoms at a time step of 0.025 Ha⁻¹, and in the smaller at 0.05 too. Their cohesive energies were first corrected in LDA, by +0.001 and +0.000 eV per atom for their k-points, and by −0.544 and −0.136 for their size, after Kwee, Zhang and Krakauer (2008). The extrapolation to an endless crystal then changes the larger's by +0.041, and that to no time step by −0.055. The walks' statistics alone give an error of 0.015."], "on_the_method": {"uncertainty_of_the_calculation": {"cohesive energy": "0.08 eV per atom"}}}, "run_times": {"this_calculation": ["Quantum ESPRESSO, LDA ground states without and with the KZK finite-size correction (6 atoms, 6×6×6 k-mesh, 420 Ry cutoff): 1.9 min on 16 vCPUs (Intel Xeon)."]}}